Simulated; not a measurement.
{"formula": "Pd3Cu", "space_group": "Pm-3m", "property": "relaxed structure and formation energy", "method": {"name": "r²SCAN", "program": "dft", "known_error": "On alloys and other crystals with few anions or none in our tests, it missed measured formation enthalpies by 0.05 eV per atom and volumes by 1.5% on average. Its competing phases and elements may have used one too. Put on one zero, their energies agreed within 0.13 meV per atom in nine of ten, but about one magnetic run in fifty ended in another state."}, "notes": ["A learned potential took the relaxation's first steps, and DFT finished it. No distortion of lower symmetry was looked for, except any that an order of spins or orbitals brings, so the crystal may be unstable against one.", "The hull is built from a list of measured and predicted phases of these elements, in the same method. Most of those were relaxed by a learned potential and then loosely by DFT, which in a few left the potential's cell as it was.", "In our tests the cohesive energies of 22 transition metals missed by 0.4 eV per atom on average, and a compound carries its elements' errors in proportion.", "The states at the Fermi level are averaged over about 0.1 eV.", "The formation energy is relative to fcc Pd (ferromagnetic in r²SCAN, unlike the real metal; the moments lower it by about 10 meV per atom) and fcc Cu."], "caution": "Some of these results are doubtful; see the notes after them.", "values": {"formation_energy_eV_per_atom": -0.062, "energy_above_hull_meV_per_atom": 0, "cohesive_energy_eV_per_atom": 4.11, "band_gap_eV": 0.0, "states_at_fermi_level_per_eV_per_atom": 1.08, "unenhanced_sommerfeld_coefficient_mJ_per_K2_per_mol_of_atoms": 2.54, "density_g_per_cm3": 11.25, "volume_Å3_per_atom": 14.12, "magnetic_order": "none", "dimensions_of_bonding": 3, "is_polar": false, "nearest_neighbours_Å": {"Pd–Cu": 2.71, "Pd–Pd": 2.71}, "neighbours": {"Pd": "8 Pd at 2.71 Å and 4 Cu at 2.71 Å [cuboctahedron]", "Cu": "12 Pd at 2.71 Å [cuboctahedron]"}, "shortest_distances_of_other_pairs_Å": {"Cu–Cu": 3.84}, "lowest_mixture_of_other_formulas": [{"formula": "PdCu", "space_group": "Pm-3m", "share_of_atoms": 0.5, "formation_energy_eV_per_atom": -0.124, "structure_is_from": "the Materials Project"}, {"formula": "Pd", "share_of_atoms": 0.5}], "energy_above_that_mixture_meV_per_atom": 0}, "structure": {"cell": {"a": 3.837}, "sites": [["Pd", "3c", 0, 0.5, 0.5], ["Cu", "1a", 0, 0, 0]], "relaxed_in": "r²SCAN", "before_relaxation": {"source": "a calculated one from the Alexandria database", "space_group": "Pm-3m", "cell": {"a": 3.886}, "sites": [["Pd", "3c", 0, 0.5, 0.5], ["Cu", "1a", 0, 0, 0]]}}, "notes_on_the_results": {"notes": ["Learned potentials relaxed some other structures of this formula and put them higher, and DFT didn't calculate them, so one may still be lower. The nearest is in space group I4/mmm, and is estimated to lie about 10 meV per atom higher.", "The relaxed crystal is itself among the listed phases, one built by analogy with a form of Pd₃Au.", "No lower state came from starting with parallel or opposed spins."]}, "run_times": {"relaxation_and_ground_state": ["The learned potential PET-MAD, first guess at the structure, which DFT may not use (4 atoms): 10 s on 4 vCPUs (Intel Xeon).", "r²SCAN single point, 11 runs: from 4 s (4 atoms, 9×9×9 k-mesh, light settings) to 18 s (8 atoms, 432 k-points, spin-polarised, light settings) on 4 vCPUs (AMD EPYC), summing to 86 s.", "r²SCAN relaxation, 2 runs (4 atoms): 6 s (686 k-points, 2 steps) and 11 s (3,456 k-points, 5 steps) on 4 vCPUs (AMD EPYC).", "r²SCAN single point with band energies (4 atoms, 864 k-points, bands at 140 k-points): 6 s on 4 vCPUs (AMD EPYC).", "Together these used 7.9 vCPU-minutes."]}}